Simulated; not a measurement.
{"material": "amorphous Si₀.₉Zn₀.₁O₁.₉ on 4H-SiC", "family": "amorphous insulators on GaN and silicon carbide", "design": {"channel": "4H-SiC", "host": "Si", "guest": "Zn", "share": 0.1, "nitrogen": 0}, "what": "one cell of amorphous Si₀.₉Zn₀.₁O₁.₉", "formula": "Zn4O76Si36", "method": "Quenched from the melt with the learned potential PET-MAD, which also gave the vibrations, and relaxed with its cell in r²SCAN (our DFT code). The gap with vibrations is from one snapshot, so its difference from the gap at rest is noisy. A gap is at Γ. It passes over one filled level for every 20 anions, and up to as many empty ones that are spread over fewer than ten atoms. The optical permittivity is from r²SCAN in VASP.", "check_against_measurements": {"summary": "Barriers for holes were compared with 18 photoemission values from three groups, mostly of simple oxides on GaN. A change of insulator within one group's values was 0.63 eV off, against 1.03 eV for predicting no change, but among the metal oxides alone it was hardly better than predicting no change. Barriers for electrons failed the same check (1.6 eV off, no better than no change), and oxynitrides, the interface's own dipole and the other properties are unchecked.", "properties": {"barrier for holes": {"bar": "missed, with an error in a change of 0.63 eV, where 0.5 was allowed and predicting no change gives 1.03", "least_change_taken_as_resolved": "0.65 eV"}}, "failed": {"barrier for electrons": "an error in a change of 1.63 eV, against a bar of 0.50 and 1.60 for predicting no change"}}, "known_limit": "Against 12 measured cases on GaN and SiC, ten of this method's conduction edges were within about 0.8 eV, as often high as low. MgO's was about 3 eV too low, and that of an oxide of Al and Ti 1.5 eV too high. So a change in the barrier for electrons between insulators was no better than predicting none.", "caveats": ["By our own rule, a cell is partly crystallised if its cations' strongest Bragg peak is over half a perfect crystal's. Glassy ones have 0.15 to 0.4 of it, and some lie between.", "The hybrid's gaps of these glasses can miss those of real films by about 2 eV either way. Silica's is 9.9 eV against a measured 8.9 (Afanas'ev and Stesmans, 2000), and MgO's barriers on GaN are 2.3 eV for holes and 0.1 for electrons, against a measured 1.2 and 2.8 (Supardan and colleagues, 2019)."], "quench_ps": 13.8, "partly_crystallised": false, "density_g_cm3": 2.216, "optical_permittivity_zz": 2.108, "gap_ev": {"r2scan": 4.996, "hse06": 6.223, "dielectric_dependent_pbe0": 9.314, "dielectric_dependent_pbe0_with_vibrations": 9.093}, "cations": {"Si": {"anions_around": 4.0, "median_bond_angstrom": 1.619}, "Zn": {"anions_around": 3.5, "median_bond_angstrom": 1.938}}, "largest_force_left_ev_angstrom": 0.043, "structure_from_learned_potential": {"lattice_angstrom": [[12.204, 0.0, 0.0], [0.0, 12.204, 0.0], [0.0, 0.0, 12.204]], "sites_fractional": [["O", 0.4962, 0.1154, 0.5701], ["O", 0.4755, 0.0477, 0.7703], ["O", 0.9041, 0.7571, 0.1778], ["O", 0.8392, 0.2511, 0.617], ["Si", 0.1744, 0.5523, 0.8724], ["Si", 0.6782, 0.7958, 0.3655], ["Si", 0.8703, 0.3711, 0.5679], ["Si", 0.9556, 0.2949, 0.3373], ["O", 0.477, 0.2749, 0.434], ["O", 0.1313, 0.4879, 0.7653], ["O", 0.3574, 0.7768, 0.3344], ["Si", 0.6324, 0.762, 0.9852], ["O", 0.7428, 0.8225, 0.4755], ["O", 0.9802, 0.3531, 0.8405], ["Si", 0.8777, 0.976, 0.6748], ["Si", 0.0488, 0.7791, 0.8929], ["Si", 0.4627, 0.564, 0.5127], ["O", 0.4912, 0.673, 0.2045], ["O", 0.2698, 0.7425, 0.6975], ["Si", 0.7965, 0.6779, 0.1745], ["O", 0.254, 0.174, 0.2553], ["Si", 0.4219, 0.6896, 0.0941], ["O", 0.5028, 0.7414, 0.0058], ["Si", 0.743, 0.1622, 0.5984], ["O", 0.4607, 0.9369, 0.2193], ["O", 0.5468, 0.0865, 0.3496], ["Si", 0.3681, 0.338, 0.4791], ["O", 0.8703, 0.3785, 0.0266], ["O", 0.7386, 0.7012, 0.293], ["O", 0.6628, 0.907, 0.295], ["O", 0.6581, 0.1616, 0.7013], ["O", 0.0906, 0.8324, 0.7772], ["O", 0.6674, 0.5349, 0.7385], ["Si", 0.2129, 0.2994, 0.2802], ["O", 0.591, 0.5625, 0.5401], ["O", 0.5265, 0.5319, 0.9093], ["O", 0.2762, 0.2253, 0.7852], ["O", 0.3803, 0.9348, 0.9264], ["O", 0.9073, 0.1778, 0.9354], ["Si", 0.9928, 0.0522, 0.3327], ["Si", 0.6915, 0.0056, 0.0347], ["Si", 0.8389, 0.7626, 0.5489], ["O", 0.6302, 0.047, 0.1442], ["Zn", 0.9283, 0.8542, 0.0546], ["O", 0.6426, 0.8937, 0.9873], ["O", 0.4091, 0.6771, 0.5593], ["O", 0.029, 0.4775, 0.1357], ["O", 0.8251, 0.5492, 0.1607], ["Si", 0.7023, 0.5504, 0.6107], ["O", 0.9388, 0.7351, 0.4694], ["Si", 0.3887, 0.2699, 0.8464], ["Si", 0.9538, 0.2998, 0.9575], ["Zn", 0.3633, 0.0805, 0.9978], ["O", 0.4403, 0.5742, 0.382], ["O", 0.1737, 0.4717, 0.9783], ["O", 0.1563, 0.8967, 0.5809], ["O", 0.4795, 0.6407, 0.7445], ["O", 0.9973, 0.0233, 0.647], ["Si", 0.1951, 0.8531, 0.7], ["Si", 0.3486, 0.8675, 0.2393], ["O", 0.1097, 0.2946, 0.6725], ["Si", 0.2041, 0.0598, 0.2069], ["O", 0.924, 0.1666, 0.3415], ["Si", 0.4607, 0.6928, 0.3315], ["O", 0.1008, 0.8491, 0.9962], ["O", 0.1881, 0.1065, 0.6147], ["O", 0.3304, 0.7906, 0.1244], ["O", 0.9233, 0.3567, 0.4487], ["Si", 0.3976, 0.9437, 0.793], ["O", 0.0739, 0.062, 0.2248], ["O", 0.3716, 0.3924, 0.8951], ["O", 0.0871, 0.3032, 0.3208], ["Si", 0.2209, 0.2242, 0.6632], ["Si", 0.4015, 0.7268, 0.6823], ["O", 0.8658, 0.8472, 0.6495], ["O", 0.6999, 0.0993, 0.9392], ["Si", 0.1022, 0.0183, 0.567], ["O", 0.6762, 0.1908, 0.4861], ["O", 0.303, 0.5851, 0.858], ["O", 0.4782, 0.2609, 0.7464], ["O", 0.3754, 0.5731, 0.0514], ["Si", 0.5485, 0.1659, 0.4575], ["Si", 0.5854, 0.6042, 0.8148], ["Zn", 0.2465, 0.8886, 0.0032], ["Si", 0.1247, 0.4036, 0.0789], ["Si", 0.0455, 0.3928, 0.7327], ["Si", 0.3951, 0.5175, 0.9284], ["O", 0.4266, 0.2014, 0.9503], ["O", 0.0727, 0.0432, 0.4409], ["O", 0.4532, 0.843, 0.7245], ["O", 0.0992, 0.6557, 0.8959], ["Si", 0.5748, 0.9967, 0.2562], ["O", 0.066, 0.2929, 0.0301], ["O", 0.7125, 0.7131, 0.0779], ["Si", 0.9002, 0.4421, 0.1413], ["O", 0.2907, 0.3545, 0.372], ["O", 0.8532, 0.0105, 0.8027], ["O", 0.4025, 0.4504, 0.5417], ["O", 0.2718, 0.9505, 0.7506], ["O", 0.8879, 0.3547, 0.24], ["Si", 0.5264, 0.1465, 0.698], ["O", 0.9553, 0.4351, 0.6465], ["O", 0.9208, 0.7851, 0.915], ["O", 0.7822, 0.6544, 0.602], ["O", 0.7597, 0.442, 0.5632], ["Zn", 0.9344, 0.8029, 0.334], ["O", 0.3035, 0.2722, 0.5723], ["O", 0.2428, 0.0373, 0.0817], ["Si", 0.8306, 0.0744, 0.9145], ["O", 0.7935, 0.0406, 0.5946], ["O", 0.6538, 0.7054, 0.8679], ["O", 0.2181, 0.3688, 0.1661], ["O", 0.5579, 0.753, 0.396], ["O", 0.9141, 0.9518, 0.3158], ["O", 0.251, 0.9495, 0.2693], ["O", 0.8312, 0.9907, 0.0287]]}, "structure_after_r2scan": {"lattice_angstrom": [[12.492, 0.04, 0.109], [0.04, 12.349, -0.596], [0.109, -0.596, 12.12]], "sites_fractional": [["O", 0.4908, 0.1226, 0.5703], ["O", 0.4712, 0.0665, 0.7681], ["O", 0.8946, 0.7345, 0.1855], ["O", 0.8203, 0.2685, 0.6264], ["Si", 0.1563, 0.5548, 0.8817], ["Si", 0.667, 0.7959, 0.3693], ["Si", 0.866, 0.375, 0.5736], ["Si", 0.9649, 0.2809, 0.3396], ["O", 0.4715, 0.2655, 0.4308], ["O", 0.1206, 0.4592, 0.7897], ["O", 0.356, 0.7906, 0.3397], ["Si", 0.6474, 0.7388, 0.9977], ["O", 0.7317, 0.8379, 0.4772], ["O", 0.9654, 0.3238, 0.834], ["Si", 0.8766, 0.9872, 0.6771], ["Si", 0.0745, 0.7856, 0.9053], ["Si", 0.4677, 0.557, 0.4995], ["O", 0.487, 0.6677, 0.2104], ["O", 0.2776, 0.7567, 0.6963], ["Si", 0.791, 0.6572, 0.187], ["O", 0.2622, 0.1838, 0.2373], ["Si", 0.4302, 0.6893, 0.0972], ["O", 0.5197, 0.7384, 0.0214], ["Si", 0.7333, 0.1737, 0.6094], ["O", 0.472, 0.9265, 0.2205], ["O", 0.5526, 0.0788, 0.3533], ["Si", 0.3647, 0.3356, 0.4726], ["O", 0.8764, 0.3756, 0.0365], ["O", 0.7249, 0.6923, 0.3019], ["O", 0.6645, 0.8956, 0.2914], ["O", 0.6442, 0.1808, 0.7089], ["O", 0.1009, 0.8426, 0.7892], ["O", 0.6251, 0.5543, 0.6972], ["Si", 0.214, 0.3057, 0.2725], ["O", 0.5971, 0.5475, 0.4896], ["O", 0.4993, 0.5237, 0.8676], ["O", 0.2594, 0.2279, 0.7665], ["O", 0.4078, 0.9399, 0.9101], ["O", 0.9108, 0.1733, 0.962], ["Si", 0.0116, 0.0372, 0.3138], ["Si", 0.7055, 0.9897, 0.0407], ["Si", 0.8215, 0.7748, 0.5455], ["O", 0.6365, 0.0347, 0.149], ["Zn", 0.9329, 0.8664, 0.1041], ["O", 0.6792, 0.8654, 0.0022], ["O", 0.4358, 0.6624, 0.5812], ["O", 0.0235, 0.4736, 0.1626], ["O", 0.8194, 0.5296, 0.1905], ["Si", 0.6909, 0.5592, 0.5815], ["O", 0.9235, 0.747, 0.4664], ["Si", 0.3604, 0.2774, 0.8399], ["Si", 0.9567, 0.2949, 0.9599], ["Zn", 0.368, 0.0859, 0.9851], ["O", 0.4203, 0.5872, 0.383], ["O", 0.1565, 0.5056, 0.0027], ["O", 0.156, 0.8936, 0.5867], ["O", 0.4706, 0.6978, 0.7867], ["O", 0.9931, 0.0224, 0.6345], ["Si", 0.1984, 0.8634, 0.7064], ["Si", 0.3575, 0.8727, 0.2437], ["O", 0.0951, 0.2858, 0.6552], ["Si", 0.2252, 0.0606, 0.1993], ["O", 0.9435, 0.1503, 0.3363], ["Si", 0.4516, 0.7001, 0.3376], ["O", 0.1679, 0.8085, 0.9924], ["O", 0.1837, 0.103, 0.5874], ["O", 0.3426, 0.7908, 0.1274], ["O", 0.9279, 0.3387, 0.4584], ["Si", 0.4025, 0.959, 0.7784], ["O", 0.0975, 0.057, 0.2158], ["O", 0.3374, 0.4002, 0.8923], ["O", 0.0925, 0.2982, 0.3205], ["Si", 0.2095, 0.2237, 0.6434], ["Si", 0.4067, 0.7434, 0.6868], ["O", 0.8508, 0.8597, 0.6513], ["O", 0.7066, 0.074, 0.9442], ["Si", 0.0995, 0.0062, 0.5572], ["O", 0.6702, 0.1907, 0.4949], ["O", 0.2805, 0.5889, 0.8568], ["O", 0.4588, 0.2734, 0.7484], ["O", 0.3788, 0.5801, 0.0401], ["Si", 0.5464, 0.1658, 0.461], ["Si", 0.5661, 0.6125, 0.8056], ["Zn", 0.2946, 0.874, 0.9885], ["Si", 0.1212, 0.4178, 0.086], ["Si", 0.0328, 0.3769, 0.7373], ["Si", 0.376, 0.5232, 0.9125], ["O", 0.3876, 0.2173, 0.9451], ["O", 0.0669, 0.0049, 0.4274], ["O", 0.4526, 0.8663, 0.6881], ["O", 0.0744, 0.6531, 0.8729], ["Si", 0.5819, 0.9861, 0.2564], ["O", 0.074, 0.308, 0.0166], ["O", 0.7148, 0.6766, 0.0839], ["Si", 0.9013, 0.4296, 0.1615], ["O", 0.2928, 0.3585, 0.3671], ["O", 0.8709, 0.0158, 0.8105], ["O", 0.4086, 0.4495, 0.5323], ["O", 0.2742, 0.9654, 0.755], ["O", 0.8956, 0.3358, 0.2468], ["Si", 0.5168, 0.1616, 0.6995], ["O", 0.9477, 0.4338, 0.6618], ["O", 0.9618, 0.8271, 0.9566], ["O", 0.7601, 0.669, 0.5853], ["O", 0.7689, 0.4562, 0.5547], ["Zn", 0.9306, 0.8002, 0.3326], ["O", 0.2919, 0.2779, 0.5602], ["O", 0.2701, 0.0232, 0.0768], ["Si", 0.8397, 0.0683, 0.932], ["O", 0.7916, 0.0573, 0.6122], ["O", 0.6606, 0.6742, 0.8764], ["O", 0.2129, 0.3785, 0.1673], ["O", 0.5479, 0.7618, 0.4038], ["O", 0.9442, 0.9328, 0.2626], ["O", 0.2714, 0.9675, 0.2741], ["O", 0.8395, 0.9969, 0.0456]]}, "run_times": ["r²SCAN and HSE06 on the channel's crystal in our DFT code (8 atoms): 8 s on 16 vCPUs (Intel Xeon).", "melt, quench and vibrations of the glass with PET-MAD, 6 runs (116 atoms): 1,247 to 2,965 s each on 4 vCPUs (AMD EPYC, Intel Xeon).", "r²SCAN relaxation of the glass in our DFT code, 6 runs (116 atoms): 167 to 259 s each on 16 vCPUs (AMD EPYC, Intel Xeon).", "levels of the glass in our DFT code, once with HSE06 and twice with dielectric-dependent PBE0, 6 runs (116 atoms): 216 to 389 s each on 16 vCPUs (AMD EPYC, Intel Xeon).", "melt and quench of the insulator on the channel with PET-MAD, 10 runs (290 atoms): 1,285 to 1,750 s each on 16 vCPUs (AMD EPYC).", "r²SCAN relaxation of the stack in our DFT code, 10 runs (386 atoms): 127 to 321 s each on 16 vCPUs (AMD EPYC, Intel Xeon)."]}